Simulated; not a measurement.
{"step": "Hf(CH3O)(MeCp)2(CH3)(NH2)* → Hf(CH3O)(MeCp)2(CH3)* + NH2*", "abbreviations": {"MeCp": "methylcyclopentadienyl, C6H7"}, "face": "HfN(100)", "about": "Part of a network of reactions for the thermal atomic layer deposition of HfN on itself. The slab was cut from the crystal at rev-vdW-DF2's lattice (a = 4.529 Å), and is 6.9 Å thick, with its lowest 50% of atoms held and Hf and N outermost. In rev-vdW-DF2 it had the lowest surface energy of 6 endings with the film's own formula, of 6 low-index faces that aren't polar, each in its smallest cell. In rev-vdW-DF2's tests of this slab with Cl, CO and an adatom, a finer k-mesh than the energies' moved an energy of adsorption by up to 0.02 eV (1.1%), a wider cell (where the site was the same) by 0.01 eV (0.6%), and more held layers by 0.07 eV (3.0%), where the percentages are of those energies' mean size. Its low work function can bring the program's warning of density in the vacuum, but 7.5 Å more vacuum moved the energies of NH₃, NH₂ and Br by at most 0.001 eV (0.1% of their binding). Vibrations are taken on a rigid slab, so by the reduced mass the stretch of a bond to one of its N, other than H's, can be a quarter or more too low.", "method": "Plane-wave PAW DFT in our DFT code. rev-vdW-DF2 made the structures and vibrations, from starts that learned potentials proposed, and r²SCAN+rVV10, optB88-vdW and RPBE are single points on those structures. optB88-vdW is close kin to rev-vdW-DF2, so their agreement shows little, and RPBE has no dispersion, so it binds large fragments too weakly. A star marks what is adsorbed. Each fragment is alone in its cell on a clean face, where a film that grows is crowded and rough. Energies are electronic, with no zero-point energy unless they say so. The slab is Hf60N60, with its lowest 60 atoms held, in a cell of 1.54 nm² by 27.5 Å, with a dipole correction. Its k-mesh is 2×2 shifted for structures and 3×3 shifted for energies, which are extrapolated from a Gaussian smearing of 0.2 eV. Each energy had a search for lower electronic states. rev-vdW-DF2's also tested for a magnet, and the other methods have spin only where it found one. Wavenumbers are with the slab held still, so by the reduced mass the stretch of a bond to one of its atoms is too low, by up to about half where that atom is much the lighter. Reactants and products are each at their lowest found, and apart, from runs that aren't among those timed here. For a metal complex that any cycle doses, a whole silane, H2, O2, O3 and N2O, that is only among the forms in which it lands from the gas. Atoms count as bonded within 1.22 times the sum of their covalent radii plus 0.1 Å, and hollows of different stacking aren't told apart.", "search": "The learned potential PET-MAD began 18 scans and 40 guesses with the bonds half made, and refined the lowest, which it also tried at 24 other places. Another learned potential climbed from 32 copies of the lowest tops. DFT tried 3 of the lowest paths, and a lower one may exist. Moves between sites and conformers are taken to be faster than the step. One calculator jumped between all these structures, which is the likely cause of any warning on its trajectory's energy.", "known_errors": ["Against 15 barriers of small molecules on Ru, Rh, Ir and NiAl, derived from measurements (three are those of functionals that match molecular beams, one of them RPBE), the mean absolute error was 0.41 eV (46% of the mean size) in rev-vdW-DF2, 0.50 (55%) in r²SCAN+rVV10, 0.35 (39%) in optB88-vdW and 0.16 (18%) in RPBE. On average rev-vdW-DF2 put the 7 from the gas 0.56 eV (77%) too low, the 5 splittings on the surface 0.29 eV (31%) too low and the 3 recombinations 0.28 eV (22%) too high. In rev-vdW-DF2, 29 differences between them of over 0.2 eV (0.87 on average) were 58% off, and 86% had the right sign. So rev-vdW-DF2 missed our pass mark (0.2 eV and 25%, with differences under 50% off and 85% right in sign). RPBE met it. Trends between faces are barely tested. No measured case had a halogen, a precursor or a large ligand, or was on Mo or a silicide.", "In all 26 whole reactions that were checked against tabulated enthalpies (of metal halides, carbonyls and RuO₄), all four methods put the way from the gaseous precursor to the film too far uphill, by a mean 1.6 to 1.9 eV a molecule (47% to 57% of the mean size). Their spread doesn't show this error, and how it's shared among the steps is unknown.", "A random 162 steps were searched again on PET-MAD alone, about three times as hard and from another seed. In rev-vdW-DF2 its top was over 0.1 eV lower (about 14% of a typical barrier) in 24, and that much higher in 11. Only 10 of the lower ones were converged saddles that lead to the products, and those were at most 0.5 eV lower.", "As a test of the program alone, VASP made r²SCAN+rVV10 single points on the same structures for 1099 steps of smaller fragments without spin. Its barriers differed from our DFT code's by a mean 0.004 eV (0.6% of their mean size), and by at most 0.03."], "outcome": "The top is a saddle that was converged on DFT's forces, with a negative curvature along its mode. DFT relaxations from its two sides gave the structures before and after it. Those could stop at 0.05 eV/Å, so either may be a shelf and no true minimum.", "top_above_the_reactants_eV": {"rev-vdW-DF2": 1.09, "r²SCAN+rVV10": 1.2, "optB88-vdW": 1.09, "RPBE": 0.81, "range": "0.39 eV, 37% of their mean size (0.11 eV without RPBE)"}, "reaction_energy_eV": {"r²SCAN+rVV10": -0.53, "optB88-vdW": -0.43, "RPBE": -0.13, "signs": "agree"}, "rates": {"about": "By transition-state theory, at kT/h over the highest in free energy of the top and the two sides, with no tunnelling, diffusion or count of equivalent paths. Where two fragments meet, a constant is per site, and is to be multiplied by both coverages. The adsorbate's atoms vibrate harmonically on a rigid slab, with imaginary modes and those under 50 cm⁻¹ raised to that, which understates the entropy of what is loosely bound.", "°C": [200, 300, 400], "forward": {"rev-vdW-DF2_zero_point_change_to_the_top_eV": 0.0, "rev-vdW-DF2_prefactor_over_the_top_at_300_°C_per_s": "1.7e+12", "log10_rate_constant_per_s": {"rev-vdW-DF2": [0.6, 2.7, 4.1], "r²SCAN+rVV10": [-0.6, 1.7, 3.3], "optB88-vdW": [0.5, 2.6, 4.1], "RPBE": [3.5, 5.1, 6.2], "range": [4.1, 3.4, 2.9], "range_without_RPBE": [1.2, 1.0, 0.8]}}, "backward": {"rev-vdW-DF2_zero_point_change_to_the_top_eV": 0.05, "rev-vdW-DF2_prefactor_over_the_top_at_300_°C_per_s": "6.7e+12", "log10_rate_constant_per_s": {"rev-vdW-DF2": [-4.2, -1.2, 0.9], "r²SCAN+rVV10": [-6.1, -2.8, -0.5], "optB88-vdW": [-3.9, -1.0, 1.1], "RPBE": [2.2, 4.1, 5.4], "range": [8.3, 6.9, 5.9], "range_without_RPBE": [2.2, 1.8, 1.6]}}}, "in_rev-vdW-DF2": {"apart": {"Hf(CH3O)(MeCp)2(CH3)(NH2)*": "C to 1 Hf (×2); H to 1 Hf (×3); O to 1 Hf; N to 1 Hf", "Hf(CH3O)(MeCp)2(CH3)*": "Hf to 4 Hf and 1 N; C to 1 Hf (×3); H to 1 Hf; O to 1 Hf", "NH2*": "N to 2 Hf"}, "along_the_path": {"before": {"eV_against_the_top_on_the_structures_mesh": -0.83, "parting_Hf1–N37_Å": 2.21, "bonded": "Hf to 1 Hf; C to 1 Hf; H to 1 Hf; O to 1 Hf; N to 1 Hf"}, "top": {"eV_against_the_top_on_the_structures_mesh": 0.0, "parting_Hf1–N37_Å": 3.34, "bonded": "H to 1 Hf; O to 1 Hf; N to 1 Hf"}, "after": {"eV_against_the_top_on_the_structures_mesh": -0.4, "parting_Hf1–N37_Å": 4.54, "bonded": "O to 1 Hf; N to 2 Hf"}}, "at_the_top": {"bonds_to_the_slab_Å": {"H16–Hf(s)": [2.27], "O36–Hf(s)": [2.37], "N37–Hf(s)": [2.11]}, "own_bonds_Å": {"Hf1–C2": 2.3, "Hf1–C10": 2.58, "C6–C10": 1.5, "Hf1–C11": 2.55, "C10–C11": 1.43, "Hf1–C13": 2.52, "C11–C13": 1.41, "Hf1–C15": 2.54, "C13–C15": 1.43, "Hf1–C17": 2.59, "C10–C17": 1.42, "C15–C17": 1.42, "Hf1–C23": 2.64, "C19–C23": 1.5, "Hf1–C24": 2.54, "C23–C24": 1.42, "Hf1–C26": 2.51, "C24–C26": 1.42, "Hf1–C28": 2.56, "C26–C28": 1.42, "Hf1–C30": 2.63, "C23–C30": 1.42, "C28–C30": 1.42, "Hf1–O36": 2.16, "C32–O36": 1.43}, "bader_charge_e": -0.95, "bader_charges_e": {"Hf1": 2.12, "C2": -0.49, "C6": 0.04, "C10": -0.13, "C11": -0.14, "C13": -0.15, "C15": -0.22, "C17": -0.13, "C19": 0.04, "C23": -0.09, "C24": -0.17, "C26": -0.16, "C28": -0.17, "C30": -0.14, "C32": 0.48, "O36": -1.2, "N37": -1.25}, "work_function_eV": {"clean": 2.87, "with_it": 2.34}, "d_band_centre_of_the_bonded_atoms_when_clean_eV": 1.44, "largest_move_of_a_slab_atom_Å": 0.19, "wavenumbers_cm-1": "65i 33 39 48 56 71 85 91 101 112 122 139 144 161 169 188 189 201 214 216 233 250 256 260 275 280 296 317 322 331 340 350 360 418 432 527 570 583 585 590 599 626 627 632 717 740 777 788 800 829 841 843 857 876 885 927 936 966 968 982 1011 1014 1021 1032 1039 1049 1054 1068 1078 1112 1141 1213 1226 1240 1245 1345 1349 1362 1363 1369 1391 1396 1401 1405 1415 1420 1421 1425 1435 1438 1451 1455 1480 1482 1490 2840 2859 2888 2935 2938 2955 2973 2982 2983 2985 2992 3017 3020 3095 3120 3133 3135 3148 3159 3170 3387 3485", "structure_Å": "Hf1 0.00 0.00 3.78; C2 -1.29 -1.63 2.77; H3 -0.65 -2.23 2.11; H4 -1.81 -2.33 3.45; H5 -2.05 -1.04 2.23; C6 3.12 0.95 5.41; H7 3.40 1.81 4.77; H8 2.51 1.33 6.24; H9 4.06 0.56 5.84; C10 2.43 -0.11 4.61; C11 1.76 -1.27 5.11; H12 1.59 -1.50 6.16; C13 1.39 -2.09 4.03; H14 0.87 -3.05 4.09; C15 1.85 -1.46 2.84; H16 1.95 -2.02 1.90; C17 2.51 -0.26 3.20; H18 2.95 0.45 2.51; C19 -3.54 -0.59 4.77; H20 -3.73 -0.53 3.69; H21 -4.38 -0.11 5.29; H22 -3.54 -1.65 5.05; C23 -2.25 0.06 5.17; C24 -1.22 -0.55 5.94; H25 -1.20 -1.59 6.25; C26 -0.23 0.43 6.23; H27 0.64 0.30 6.87; C28 -0.63 1.65 5.63; H29 -0.12 2.60 5.70; C30 -1.87 1.41 4.97; H31 -2.45 2.17 4.46; C32 1.10 2.73 2.96; H33 2.10 2.85 2.51; H34 1.23 2.62 4.05; H35 0.53 3.67 2.77; O36 0.41 1.61 2.39; N37 -2.58 1.33 2.14; H38 -1.99 2.11 2.44; H39 -3.41 1.31 2.73; Hf(s) 1.27 -1.34 -0.15; Hf(s) 0.48 1.75 0.03; Hf(s) -2.64 1.01 0.05"}}, "notes": ["Whatever has over nine atoms other than H is in a wider cell than the rest. Each energy is taken against its own cell's clean slab."], "run_times": ["a search for a fragment's poses with the learned potential PET-MAD (159 atoms): 2,444 s on 16 vCPUs (AMD EPYC).", "a search for a step's saddles with the learned potential PET-MAD (159 atoms): 3,400 s on 16 vCPUs (Intel Xeon).", "rev-vdW-DF2 search for a saddle and its ends in our DFT code, with the learned potential PET-MAD choosing the steps (159 atoms): 5,902 s on 16 vCPUs (Intel Xeon).", "rev-vdW-DF2 relaxation of a slab in our DFT code (120 atoms): 125 s on 16 vCPUs (AMD EPYC).", "a run of our DFT code that needed more memory, 2 runs (120 to 159 atoms): 345 to 463 s each on 16 vCPUs (AMD EPYC, Intel Xeon).", "rev-vdW-DF2 single point on a slab in our DFT code, with a search for lower electronic states, 2 runs (120 to 159 atoms): 896 to 1,102 s each on 32 vCPUs (AMD EPYC, Intel Xeon).", "r²SCAN+rVV10 single point on a slab in our DFT code, with a search for lower electronic states, 2 runs (120 to 159 atoms): 994 to 1,918 s each on 16 vCPUs (Intel Xeon).", "optB88-vdW single point on a slab in our DFT code, with a search for lower electronic states, 2 runs (120 to 159 atoms): 199 to 323 s each on 16 vCPUs (AMD EPYC, Intel Xeon).", "RPBE single point on a slab in our DFT code, with a search for lower electronic states, 2 runs (120 to 159 atoms): 179 to 226 s each on 16 vCPUs (AMD EPYC, Intel Xeon).", "rev-vdW-DF2 single point on a slab in our DFT code, with a search for lower electronic states (120 atoms): 122 s on 16 vCPUs (AMD EPYC).", "searches for saddles and their ends with a learned potential, and not DFT (159 atoms): 37 s on one shared H100.", "rev-vdW-DF2 force constants of an adsorbate by finite differences in our DFT code, 7 runs (159 atoms): 1,533 to 3,671 s each on 16 vCPUs (AMD EPYC, Intel Xeon)."]}